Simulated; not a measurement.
{"material": "amorphous SiO₂/largely crystalline HfO₂ with an oxide layer of 75% Be and 25% Th", "family": "dipole layers between amorphous silica and largely crystalline hafnia", "design": {"dopant": "Be", "codopant": "Th", "share": 25}, "added_cations_1e14_per_cm2": {"Be": 5.44, "Th": 1.81}, "method": "Learned potentials made this structure. NEP89 quenched the two films, and PET-MAD relaxed them, and then, with every mass set to 25 u, melted the middle of the stack at 5000 K, held it at 3200 K for 4.5 ps, cooled it to 1400 K in 9 ps and then to 100 K, and relaxed it. r²SCAN at 500 eV (PAW, Γ point, dipole correction) then relaxed it for up to 12 steps, towards 0.12 eV/Å. Atoms tagged 0 stayed where the potentials put them, and those tagged 2 moved as one body. The undoped stacks' and crystalline oxides' values were calculated beforehand in the DFT code, with the same PAW files. A threshold shift is the vacuum step of a blank, which is the same stack with a layer of HfO₂, less this stack's.", "check_against_measurements": "This method missed its check: for six elements, differences between mean shifts were 0.32 V off, where 0.25 was allowed and predicting no change gives 0.44. That supports a large change's direction, and not its size. The other quantities are unchecked. No measured shift was compared for Be. No measured shift was compared for Th.", "limits": "There is no silicon channel, gate metal or fixed charge, and the layer was put at the interface by hand. The potentials have no explicit long-range electrostatics. PET-MAD's energies favour large dipoles more than r²SCAN's do, so it probably exaggerates differences between layers. The slab's free faces can set its gap. The melt's height is fixed by an assumed volume for each oxide, which the added thickness mostly repeats.", "note": "This is one small glass. Its step scatters from glass to glass by 0.6 to 1.2 V, depending on the layer, so only the mean of many is a prediction. A state's shares are as the DFT code divides it among the atoms, and another division would give other shares.", "zero_of_the_shifts": "The blank only adds HfO₂ to HfO₂, which should shift nothing, yet its vacuum step lies 0.26 ± 0.05 V from that of the stack with no layer, for an unknown cause. So the zero of these shifts is unsure by about that much, and those from the blank were mostly more negative than the measured ones. This layer's mean shift is negative from the blank and positive from the stack with no layer, so the calculation doesn't show which way it moves a threshold.", "threshold_shift_of_all_cells_V": {"mean": -0.109, "standard_error": 0.065, "cells": 127, "mean_from_the_stack_with_no_layer": 0.157}, "r2SCAN": {"vacuum_step_hafnia_less_silica_eV": -2.249, "slab_gap_eV": 4.006, "highest_filled_state_shares": {"Si": 0.02, "O": 0.94, "Hf": 0.01, "Be": 0.02, "Th": 0.01}, "lowest_empty_state_shares": {"Si": 0.0, "O": 0.4, "Hf": 0.6, "Be": 0.0, "Th": 0.0}, "threshold_shift_V": 0.776, "largest_force_left_eV_per_angstrom": 0.084, "dopants": {"Be": {"effective_coordination_number": 3.11, "oxygen_bond_angstrom": 1.575, "share_of_its_oxygens_on_Si": 0.35, "share_of_its_oxygens_on_Hf": 0.76}, "Th": {"effective_coordination_number": 4.62, "oxygen_bond_angstrom": 2.283, "share_of_its_oxygens_on_Si": 0.7, "share_of_its_oxygens_on_Hf": 0.3}}, "Si_O_Si_bridges": 40, "oxygens_on_one_Si": 16, "O_O_bonds": 0}, "structure_from_the_learned_potentials": {"cell_angstrom": [10.5, 10.5, 28.0], "elements": "Si Si O O O O O Si O O Si O O O Si O O O Si O O Si Si O O O O Si O O O O Si O Si O Si O Si O O O O O Si O Si Si Si O O Si Si O O O O O O Si O O O O O Si O Si Si O Si O O O O Hf O Hf Hf Hf O O O O O O Hf Hf Hf O O O Hf Hf Hf O O O O O Hf O O O O Hf Hf O O Hf O Hf O O O Hf Hf O O O Hf Hf O O Hf O Hf Hf O Hf O Hf O O O O O O O O O O O O Be O Be Be O O O Th Be O Be O O Th O O Be O", "tags": "000111010100000011001001000110110001111011011111100000000101101100010110222122122112112112122112112122221111222212121212121111222122111111112222111111111111111111", "positions_angstrom": [[7.484, 8.54, 6.238], [7.099, 0.85, 6.227], [1.597, 6.34, 5.896], [5.957, 8.894, 11.751], [7.177, 7.697, 17.137], [8.456, 9.763, 11.456], [4.735, 9.194, 8.905], [1.703, 7.863, 11.156], [6.748, 2.186, 5.36], [0.313, 0.654, 10.956], [2.865, 2.581, 6.363], [6.34, 3.605, 7.471], [8.898, 7.745, 6.285], [1.711, 3.65, 5.926], [1.023, 4.974, 6.538], [5.766, 0.5, 7.127], [4.59, 6.119, 11.494], [8.185, 4.822, 12.374], [5.43, 6.338, 6.002], [4.28, 2.982, 5.723], [7.047, 3.091, 14.193], [6.027, 9.98, 8.377], [9.657, 0.68, 8.057], [0.276, 4.845, 12.934], [5.428, 6.012, 7.617], [2.886, 7.628, 7.853], [1.308, 4.886, 8.14], [5.112, 4.713, 10.871], [1.646, 6.596, 10.195], [9.919, 5.189, 6.346], [6.673, 0.116, 9.714], [8.935, 5.985, 15.158], [6.574, 5.019, 8.254], [10.076, 2.051, 8.851], [5.82, 3.424, 5.93], [1.602, 2.913, 10.222], [6.868, 10.145, 11.266], [6.577, 0.853, 12.271], [10.359, 6.748, 15.374], [6.456, 7.503, 5.572], [3.508, 1.172, 10.23], [10.0, 5.227, 10.341], [7.07, 8.876, 7.786], [2.297, 7.666, 12.623], [6.848, 4.327, 13.175], [6.362, 4.929, 9.825], [9.683, 4.512, 11.819], [3.623, 0.142, 15.418], [9.849, 9.868, 10.688], [3.097, 2.569, 7.963], [2.08, 8.963, 5.767], [1.762, 10.338, 6.597], [2.645, 7.499, 6.248], [8.332, 1.097, 7.247], [2.472, 10.2, 8.041], [7.482, 9.965, 5.427], [10.321, 6.966, 8.296], [2.642, 8.959, 10.319], [4.007, 6.961, 5.559], [0.556, 5.843, 9.268], [4.035, 1.682, 15.029], [2.395, 1.121, 5.842], [9.56, 9.921, 9.096], [4.0, 3.842, 10.082], [0.201, 0.15, 6.927], [9.241, 6.435, 7.175], [7.943, 5.784, 7.867], [0.185, 2.181, 10.366], [3.154, 8.936, 8.775], [0.265, 8.66, 11.361], [3.092, 2.589, 9.605], [5.884, 4.93, 5.274], [5.766, 4.197, 20.709], [5.769, 7.697, 20.703], [8.294, 0.703, 20.904], [0.744, 7.856, 18.508], [8.291, 7.702, 20.9], [4.51, 0.697, 22.287], [5.354, 0.597, 18.519], [9.76, 4.199, 22.298], [3.04, 7.694, 20.894], [3.866, 10.466, 17.043], [10.076, 7.1, 17.005], [0.519, 0.71, 20.705], [1.712, 3.133, 14.584], [1.368, 5.965, 19.066], [4.511, 4.195, 22.292], [8.383, 2.622, 17.429], [1.1, 9.57, 13.589], [5.8, 2.449, 22.666], [6.919, 5.887, 19.072], [0.516, 4.197, 20.716], [9.76, 7.7, 22.287], [8.108, 5.865, 16.939], [0.602, 4.099, 18.659], [3.36, 2.443, 22.721], [1.832, 9.607, 18.972], [1.784, 2.407, 19.188], [0.552, 9.452, 22.65], [6.883, 4.194, 16.982], [1.928, 9.448, 21.182], [0.518, 7.696, 20.705], [3.044, 0.7, 20.896], [3.361, 9.445, 22.708], [9.765, 2.39, 18.868], [0.402, 0.712, 18.527], [5.609, 4.115, 18.568], [3.956, 4.344, 15.435], [8.61, 5.955, 22.72], [9.763, 0.701, 22.29], [5.771, 0.707, 20.707], [1.924, 2.447, 21.195], [4.714, 9.746, 14.59], [5.8, 9.448, 22.654], [4.331, 2.477, 18.261], [7.176, 5.95, 21.192], [0.388, 1.755, 15.346], [8.292, 4.2, 20.912], [4.097, 6.744, 15.094], [3.362, 5.95, 22.718], [5.76, 7.6, 18.613], [7.179, 9.452, 21.19], [9.481, 0.778, 16.937], [10.352, 0.544, 13.9], [8.106, 9.692, 17.148], [9.458, 3.014, 15.78], [4.509, 7.694, 22.282], [1.924, 5.944, 21.194], [8.613, 9.45, 22.718], [2.956, 5.87, 16.586], [0.55, 5.952, 22.666], [7.176, 2.451, 21.197], [2.072, 10.236, 15.193], [6.893, 2.547, 19.072], [4.454, 9.119, 18.812], [1.546, 1.538, 17.033], [4.55, 5.944, 17.987], [6.809, 0.923, 17.102], [9.815, 9.348, 18.425], [7.723, 9.815, 15.242], [8.612, 2.45, 22.726], [5.8, 5.948, 22.659], [0.552, 2.447, 22.669], [3.04, 4.196, 20.909], [3.137, 9.216, 17.934], [5.734, 3.831, 12.081], [1.028, 4.52, 14.196], [2.685, 2.578, 17.863], [6.098, 5.601, 13.939], [2.423, 7.806, 17.311], [2.221, 4.096, 17.414], [6.508, 0.953, 14.405], [3.251, 3.042, 14.985], [0.154, 8.065, 14.549], [2.96, 0.147, 11.154], [6.914, 9.542, 18.946], [2.63, 10.275, 12.534], [4.635, 7.73, 13.042], [9.312, 4.633, 17.923], [1.157, 5.706, 15.335], [4.868, 5.396, 14.816], [9.717, 2.933, 11.396]]}, "structure_after_r2SCAN": {"cell_angstrom": [10.5, 10.5, 28.0], "elements": "Si Si O O O O O Si O O Si O O O Si O O O Si O O Si Si O O O O Si O O O O Si O Si O Si O Si O O O O O Si O Si Si Si O O Si Si O O O O O O Si O O O O O Si O Si Si O Si O O O O Hf O Hf Hf Hf O O O O O O Hf Hf Hf O O O Hf Hf Hf O O O O O Hf O O O O Hf Hf O O Hf O Hf O O O Hf Hf O O O Hf Hf O O Hf O Hf Hf O Hf O Hf O O O O O O O O O O O O Be O Be Be O O O Th Be O Be O O Th O O Be O", "tags": "000111010100000011001001000110110001111011011111100000000101101100010110222122122112112112122112112122221111222212121212121111222122111111112222111111111111111111", "positions_angstrom": [[7.484, 8.54, 6.238], [7.099, 0.85, 6.227], [1.597, 6.34, 5.896], [5.995, 9.029, 11.704], [7.366, 7.936, 17.014], [8.494, 9.815, 11.447], [4.735, 9.194, 8.905], [1.709, 7.855, 11.151], [6.748, 2.186, 5.36], [0.359, 0.641, 10.944], [2.865, 2.581, 6.363], [6.34, 3.605, 7.471], [8.898, 7.745, 6.285], [1.711, 3.65, 5.926], [1.023, 4.974, 6.538], [5.766, 0.5, 7.127], [4.603, 6.181, 11.46], [8.268, 4.887, 12.315], [5.43, 6.338, 6.002], [4.28, 2.982, 5.723], [7.199, 3.226, 14.186], [6.027, 9.98, 8.377], [9.657, 0.68, 8.057], [0.367, 4.944, 12.857], [5.428, 6.012, 7.617], [2.886, 7.628, 7.853], [1.308, 4.886, 8.14], [5.131, 4.759, 10.88], [1.66, 6.595, 10.189], [9.919, 5.189, 6.346], [6.71, 0.167, 9.666], [9.114, 6.215, 15.035], [6.574, 5.019, 8.254], [10.076, 2.051, 8.851], [5.82, 3.424, 5.93], [1.652, 2.877, 10.216], [6.928, 10.258, 11.222], [6.678, 1.01, 12.179], [10.538, 6.96, 15.264], [6.456, 7.503, 5.572], [3.607, 1.175, 10.184], [10.022, 5.218, 10.295], [7.07, 8.876, 7.786], [2.312, 7.7, 12.612], [6.947, 4.442, 13.15], [6.374, 4.943, 9.828], [9.757, 4.542, 11.781], [3.75, 0.342, 15.313], [9.875, 9.871, 10.661], [3.097, 2.569, 7.963], [2.08, 8.963, 5.767], [1.762, 10.338, 6.597], [2.645, 7.499, 6.248], [8.332, 1.097, 7.247], [2.472, 10.2, 8.041], [7.482, 9.965, 5.427], [10.321, 6.966, 8.296], [2.658, 8.951, 10.317], [4.007, 6.961, 5.559], [0.573, 5.852, 9.248], [4.174, 1.873, 14.915], [2.395, 1.121, 5.842], [9.569, 9.914, 9.082], [4.026, 3.85, 10.119], [0.201, 0.15, 6.927], [9.241, 6.435, 7.175], [7.943, 5.784, 7.867], [0.224, 2.176, 10.354], [3.154, 8.936, 8.775], [0.284, 8.664, 11.33], [3.145, 2.593, 9.596], [5.884, 4.93, 5.274], [5.965, 4.443, 20.564], [5.968, 7.944, 20.558], [8.493, 0.95, 20.759], [0.952, 8.091, 18.366], [8.49, 7.948, 20.756], [4.709, 0.943, 22.142], [5.543, 0.823, 18.38], [9.959, 4.446, 22.154], [3.239, 7.94, 20.749], [4.02, 10.698, 16.933], [10.281, 7.298, 16.895], [0.718, 0.956, 20.56], [1.918, 3.359, 14.47], [1.568, 6.199, 18.92], [4.71, 4.441, 22.147], [8.586, 2.871, 17.261], [1.204, 9.78, 13.481], [5.999, 2.695, 22.522], [7.121, 6.133, 18.935], [0.714, 4.443, 20.571], [9.959, 7.946, 22.142], [8.277, 6.099, 16.802], [0.771, 4.336, 18.514], [3.559, 2.689, 22.576], [2.041, 9.852, 18.845], [1.966, 2.651, 19.053], [0.75, 9.698, 22.505], [7.066, 4.434, 16.844], [2.127, 9.694, 21.037], [0.717, 7.942, 20.56], [3.243, 0.946, 20.751], [3.56, 9.691, 22.563], [9.953, 2.628, 18.718], [0.6, 0.953, 18.384], [5.798, 4.34, 18.421], [4.157, 4.531, 15.387], [8.809, 6.201, 22.575], [9.962, 0.947, 22.145], [5.97, 0.953, 20.562], [2.123, 2.693, 21.05], [4.838, 9.92, 14.521], [5.998, 9.694, 22.509], [4.515, 2.699, 18.141], [7.375, 6.196, 21.047], [0.603, 1.988, 15.227], [8.49, 4.447, 20.768], [4.295, 6.934, 15.047], [3.56, 6.196, 22.573], [5.946, 7.829, 18.47], [7.378, 9.698, 21.046], [9.664, 1.034, 16.791], [10.532, 0.804, 13.775], [8.307, 9.926, 17.016], [9.746, 3.314, 15.692], [4.708, 7.941, 22.137], [2.122, 6.191, 21.05], [8.812, 9.697, 22.574], [3.13, 6.088, 16.491], [0.749, 6.198, 22.521], [7.375, 2.697, 21.052], [2.191, 10.456, 15.082], [7.093, 2.789, 18.922], [4.657, 9.352, 18.687], [1.759, 1.763, 16.912], [4.739, 6.164, 17.892], [6.979, 1.133, 16.946], [10.036, 9.588, 18.26], [7.943, 9.995, 15.129], [8.811, 2.696, 22.581], [5.998, 6.195, 22.514], [0.751, 2.693, 22.524], [3.239, 4.442, 20.764], [3.329, 9.458, 17.822], [5.776, 3.93, 12.123], [1.188, 4.714, 14.093], [2.876, 2.814, 17.741], [6.276, 5.753, 13.898], [2.627, 8.053, 17.193], [2.402, 4.315, 17.291], [6.619, 1.088, 14.319], [3.442, 3.257, 14.884], [0.293, 8.312, 14.483], [3.115, 0.12, 11.089], [7.116, 9.788, 18.824], [2.856, 10.26, 12.489], [4.639, 7.876, 12.939], [9.477, 4.876, 17.807], [1.338, 5.931, 15.2], [5.067, 5.583, 14.782], [9.794, 2.947, 11.408]]}, "run_times": ["melt and quench of 2 cells with the learned potential PET-MAD, 64 runs (162 atoms): 2,350 to 7,315 s each on 4 vCPUs (AMD EPYC, Intel Xeon).", "r²SCAN relaxation, 128 runs (162 atoms): 141 to 1,270 s each on 16 vCPUs (AMD EPYC, Intel Xeon).", "HSE06 single point, 4 runs (162 atoms): 645 to 1,052 s each on 16 vCPUs (AMD EPYC, Intel Xeon)."]}